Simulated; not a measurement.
{"formula": "La6CoIr2Au", "space_group": "R3", "property": "Mössbauer parameters", "of": {"nucleus": "197Au"}, "method": {"name": "r²SCAN", "program": "dft", "known_error": "Those of linear gold(I) were 11 to 38% too small, and those of square-planar gold(III) up to 1.9 mm/s off, most of all where the measured one is near zero."}, "notes": ["Spin–orbit coupling is left out, which can move the gradients at and beside Ir and Au. In our tests it moved some heavy elements' by next to nothing, and Bi's in Bi₂Se₃ by over half.", "The line was fitted to shifts from −1.47 to +2.45 mm/s, so one outside that range may be further off.", "The remaining notes are on the crystal's structure and ground state.", "r²SCAN puts the magnetic metals Cr, Fe and Co too low in energy beside many of their compounds, so one that has been made can seem unstable, most of all where that element is among its competing phases."], "structure": {"cell": {"a": 7.243, "c": 20.098}, "sites": [["La", "9b", 0.0037, 0.3483, 0], ["La", "9b", 0.0304, 0.6893, 0.1595], ["Co", "3a", 0, 0, 0.4141], ["Ir", "3a", 0, 0, 0.0745], ["Ir", "3a", 0, 0, 0.5837], ["Au", "3a", 0, 0, 0.9103]], "relaxed_in": "r²SCAN", "starting_structure": "a calculated one from the Alexandria database"}, "values": {"sites": {"Au": {"isomer_shift_mm_per_s": null, "quadrupole_splitting_mm_per_s": -1.06, "Vzz_1e21_V_per_m2": -9.96, "asymmetry": 0, "Vzz_axis": "along c (towards a neighbouring Ir)"}}}, "ground_state": {"method": "r²SCAN", "program": "dft", "energy_above_hull_meV_per_atom": 110, "magnetic_order": "none"}, "notes_on_the_results": {"notes": ["The parameters are for atoms at rest. Velocities are for the γ ray of 77.3 keV. The splitting has the sign of eQVzz, for the ground level's tabulated quadrupole moment Q of +547 mb (Stone, IAEA, INDC(NDS)-0833, 2021).", "At Au the isomer shift comes out as +8.62 mm/s.", "By Löwdin's projections in the DFT code, Au's d orbitals hold 9.59 electrons, and dxy + dx²−y² − (dxz + dyz)/2 − dz² is 0.00, with z along the axis of Vzz. These counts move charge from anions to cations, so they compare only between sites with like neighbours, and to about 0.03 electron. A positive imbalance makes Vzz more positive, but uneven p orbitals, which aren't counted, often outweigh it.", "The isomer shift is against a source in Pt, from the density at the nucleus by a straight line that is fitted to the measured shifts of 12 sites. It misses those by nearly a fifth of their range, so the shift isn't given as a value."]}, "run_times": {"this_property": ["r²SCAN single point with electric field gradients (10 atoms, 1,600 k-points): 3.2 min on 16 vCPUs (Intel Xeon).", "r²SCAN single point with electric field gradients on a coarser k-mesh as a check (10 atoms, 9×9×9 k-mesh): 5.9 min on 4 vCPUs (Intel Xeon).", "r²SCAN single point (10 atoms, 7×7×7 k-mesh): 41 s on 16 vCPUs (AMD EPYC).", "Together these used 85 vCPU-minutes."]}}